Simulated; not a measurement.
{"formula": "La2Ni2In", "space_group": "P4/mbm", "property": "core-level binding energy in X-ray photoemission", "of": {"line": "La 3d5/2"}, "method": {"name": "HSE06 without the valence electrons' spin–orbit coupling, with a core electron lifted to the Fermi level on one atom in a supercell of 40 atoms, and the valence electrons relaxed (ΔSCF)", "program": "dft", "known_error": "In our tests without moments, this calculation in HSE06 put 15 measured lines of elements past Ti too low by 0.4 to 2.8 eV, so only differences between one element's crystals should be set against measurements."}, "notes": ["A real line of La is often split, since a hole can change the filling of the f shell or couple to it, and this gives only one energy for it.", "The energies are the calculation's own, with no measured line to set their scale. In the supercell, the DFT code's search for a lower state of the electrons was off. Satellites, vibrations and surfaces are left out.", "The remaining notes are on the crystal's structure and ground state.", "A real form can lie above another if it is made at high pressure or temperature. DFT can also misrank two forms, as r²SCAN puts rutile above anatase, and hcp Co above bcc."], "values": {"binding_energy_from_the_fermi_level_eV": 826.72, "counted_from": "the Fermi level"}, "structure": {"cell": {"a": 7.615, "c": 3.889}, "sites": [["La", "4g", 0.178, 0.678, 0], ["Ni", "4h", 0.3835, 0.8835, 0.5], ["In", "2b", 0, 0, 0.5]], "relaxed_in": "r²SCAN", "starting_structure": "a calculated one from the Materials Project"}, "ground_state": {"method": "r²SCAN", "program": "dft", "energy_above_hull_meV_per_atom": 16, "magnetic_order": "none"}, "notes_on_the_results": {"notes": ["The remaining notes are on the crystal's structure and ground state.", "The crystal lies 16 meV per atom above another structure of this formula, one built by analogy with a form of Sm₂Ni₂In, in space group Cmmm."]}, "run_times": {"this_property": ["HSE06 single point (10 atoms, 108 k-points): 37 s on 16 vCPUs (AMD EPYC).", "HSE06 ΔSCF core-level binding energy from a ground state and a spin-polarised core-hole run (40 atoms, 3×3×3 k-mesh): 86 min on 32 vCPUs (Intel Xeon).", "r²SCAN single point (10 atoms, 108 k-points): 13 s on 4 vCPUs (AMD EPYC).", "r²SCAN ΔSCF core-level binding energy from a ground state and a spin-polarised core-hole run, with its SCF unconverged (40 atoms, 3×3×3 k-mesh): 9.5 min on 16 vCPUs (AMD EPYC).", "Together these used 49 vCPU-hours."]}}